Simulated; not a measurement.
{"formula": "NiSO4", "space_group": "Cmcm", "property": "a structure, formation energy and energy above competing phases from up to four learned potentials", "method": {"name": "a look by learned potentials, starting from the crystal as relaxed in r²SCAN+U (U = 2.4 eV on Ni)", "program": "UPET 0.3.1; MACE 0.3.16; ASE 3.30", "run_in": "the learned potential PET-OMATPES", "as_run": ["Learned potentials relaxed the crystal again, with its symmetry kept, so the structure and all values here come from their relaxations and not from DFT's. They give no moments and no gap. This is PET-OMATPES's structure."], "in_general": "Up to four learned potentials, and not DFT, relax the crystal, its elements and its likeliest competing phases: PET-MAD 1.6 and PET-OMATPES, which learned r²SCAN, and PET-OMat and MACE-MPA-0, which learned PBE. The first that suits it gives the values. None has dispersion or tells magnetic orders apart. For nine in ten dense, nonmagnetic crystals, volume was within 1% of r²SCAN's, and energy above competing phases within 25 meV per atom. ASE relaxes each structure, and our own scripts compare their energies. A gas is taken as a solid, with a fixed correction to r²SCAN's gas in the potentials that learned that functional."}, "notes": ["potential | learned from | space group | volume (Å³ per atom) | formation energy (eV per atom) | height above the lowest mixture (meV per atom) | height above the formula's lowest other listed structure (meV per atom)", "PET-OMATPES learned plain r²SCAN, with no Hubbard U and no fitted references, so its energies aren't on the scale of a ground state in r²SCAN+U.", "Fixed settings of the potentials' relaxations of a crystal and its competing phases, unless a run says otherwise: BFGS moves the atoms and the cell together, in steps of up to 0.15 Å, until the forces are under 0.003 eV/Å or ten energies in a row lie within 0.04 meV per atom. It stops after 300 steps, or fewer in a cell of over 20 atoms, and has then settled only if its energy moved by under 2 meV per atom in the last fifth of those steps."], "caution": "Some of these results are doubtful; see the notes after them.", "values": {"volume_in_a_learned_potential_at_its_own_relaxed_structure_in_Å³_per_atom": 10.54, "formation_energy_in_a_learned_potential_at_its_own_relaxed_structures_in_eV_per_atom": -1.39, "energy_above_competing_phases_in_a_learned_potential_at_its_own_relaxed_structures_in_meV_per_atom": -95}, "structure": {"cell": {"a": 5.17, "b": 7.864, "c": 6.323}, "sites": [["Ni", "4a", 0, 0, 0], ["S", "4c", 0, 0.3516, 0.25], ["O", "8f", 0, 0.2516, 0.0564], ["O", "8g", 0.2352, 0.4649, 0.25]], "relaxed_in": "r²SCAN+U (U = 2.4 eV on Ni)", "starting_structure": "a measured one from the Crystallography Open Database"}, "notes_on_the_results": {"notes": ["Learned potentials relaxed the crystal again, with its symmetry kept, so the structure and all values here come from their relaxations and not from DFT's. They give no moments and no gap. This is PET-OMATPES's structure.", "Relaxed NiSO₄: space group Cmcm, 12 atoms in the primitive cell, 10.54 Å³ per atom, 4.06 g/cm³", "{\"group\": \"Cmcm\", \"cell\": {\"a\": 5.161, \"b\": 7.829, \"c\": 6.259}, \"sites\": [[\"Ni\", \"4a\", 0, 0, 0], [\"S\", \"4c\", 0, 0.3524, 0.25], [\"O\", \"8f\", 0, 0.2524, 0.0551], [\"O\", \"8g\", 0.2351, 0.4662, 0.25]]}", "Neighbours: Ni has 6 O (2 at 2.01 and 4 at 2.09 Å) [NiO₆ octahedron, angles 81 to 99°]. S has 4 O (2 at 1.45 and 2 at 1.51 Å). O1 has 1 S at 1.45 Å and 1 Ni at 2.01 Å (S–O–Ni 133°). O2 has 1 S at 1.51 Å and 2 Ni at 2.09 Å. The shortest Ni–Ni distance is 3.13 Å.", "PET-OMATPES | r²SCAN | Cmcm | 10.54 | −1.390 | −95 | −8", "PET-OMat | PBE | Cmcm | 11.11 | not given | not given | −6", "MACE-MPA-0 | PBE | Cmcm | 11.02 | not given | not given | −6", "Each potential's energies are on its own scale. It relaxed the elements too, and the listed phases that were likeliest to compete: 3 compounds of other formulas and one other structure of this formula. In PET-OMATPES the energy above these competing phases is −95 meV per atom, which is the height above the mixture.", "PET-MAD is left out, since it learned from calculations without spin. PET-OMat and MACE-MPA-0 learned the oxides and fluorides of Ni with a Hubbard U and the metal without, so those energies can't be compared. Given the above, the following numbers count as no result, and can be far off. PET-MAD gave a volume of 10.46 Å³ per atom, a formation energy of −1.152 eV per atom, a height of −13 meV per atom above the lowest mixture and a height of 31 meV per atom above the formula's lowest other listed structure. PET-OMat gave a formation energy of −0.825 eV per atom and a height of −25 meV per atom above the lowest mixture. MACE-MPA-0 gave a formation energy of −0.743 eV per atom and a height of −14 meV per atom above the lowest mixture.", "In PET-OMATPES and PET-MAD, the lowest mixture is 56% NiS₂O₇ (from our own calculations, space group P2_1) and 44% Ni₂O(SO₄) (from OQMD, space group C2/m), by atoms. In PET-OMat, it is 83% NiS₂O₇ (from our own calculations, space group P2_1), 8% elemental Ni (space group Fm-3m) and 8% elemental O (based on a solid in space group C2/m), by atoms. In MACE-MPA-0, it is 83% NiS₂O₇ (from our own calculations, space group P2_1), 8% elemental Ni (space group Fm-3m) and 8% elemental O (based on a solid in space group Cmmm, relaxed from C2/m), by atoms. In each potential, the formula's lowest other listed structure is NiSO₄ (structure by analogy, space group Pnma).", "Relaxing the crystal took 23 steps in PET-OMATPES (from PET-OMat's result), 18 steps in PET-OMat and 17 steps in MACE-MPA-0."]}, "run_times": {"this_calculation": ["The learned potentials MACE-MPA-0, PET-MAD, PET-OMat and PET-OMATPES, relaxation in each, 10 runs: from 26 s (1 atom) to 1.9 min (32 atoms) on 4 vCPUs (AMD EPYC), summing to 7.9 min."]}}